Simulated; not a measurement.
{"formula": "SrSn3", "space_group": "R-3m", "property": "dilute substitutional solute", "of": {"solute": "Mn"}, "method": {"name": "r²SCAN supercell, relaxed in a fixed cell and corrected for its strain", "program": "dft", "known_error": "In pure non-magnetic metals, plain r²SCAN missed 22 measured heats of solution by 0.13 eV on average and up to 0.5, 32 changes of volume by 0.6 Å³ and up to 3.8, with transition metals' the worst, and 18 bindings with a vacancy by 0.07 eV and up to 0.2, and all three heats at saturation were 0.3 to 0.7 eV too high; no compound was checked."}, "notes": ["One atom of Mn took the place of one of Sn or Sr in a supercell of 48 atoms that repeats every 12.0 Å, and the atoms were relaxed in the fixed cell. Each of four unlike sites was calculated.", "An element's sites are numbered in the order in which the structure lists them.", "The values leave out spin–orbit coupling.", "The remaining notes are on the crystal's structure and ground state.", "r²SCAN puts grey tin, the reference for Sn, about 0.1 eV per atom too far below white tin, the metal (against the real difference in Mehl et al., arXiv:2010.07168). So a metal's formation energy can be about 0.1 eV too high for each Sn atom, as our fit to measured intermetallics also finds, with a wide scatter. That changes its energy above the hull only where elemental Sn is a competing phase."], "structure": {"cell": {"a": 6.918, "c": 34.377}, "sites": [["Sr", "6c", 0, 0, 0.138], ["Sr", "6c", 0, 0, 0.2969], ["Sn", "18h", 0.1451, 0.8549, 0.4519], ["Sn", "18h", 0.1556, 0.8444, 0.0464]], "relaxed_in": "r²SCAN", "starting_structure": "a calculated one from the Materials Project"}, "values": {"replaces": "Sn", "site": ["Sn", "18h", 0.1556, 0.8444, 0.0464], "heat_of_solution_from_its_element_eV": 0.67, "chemical_potential_of_the_replaced_atom_for_that_heat_from_its_element_eV": 0.0, "heat_of_solution_at_saturation_eV": 0.78, "change_of_volume_Å3_per_solute_atom": -1.9, "solute_moment_μB": 4.3}, "ground_state": {"method": "r²SCAN", "program": "dft", "energy_above_hull_meV_per_atom": 63, "magnetic_order": "none"}, "notes_on_the_results": {"notes": ["Its heat of solution on Sn2 is 0.67 eV, counted from antiferromagnetic δ-Mn (space group Im-3m, lower in r²SCAN than its usual form). By these energies the host lies above a mixture of other phases, and so can't grow in equilibrium. The conditions that those would set stand in for its growth, with a chemical potential, counted from the element at 0 K, of 0.00 eV for Sn. The heat would be 0.82 eV on Sn1, 1.11 eV on Sr2 and 1.14 eV on Sr1. At saturation the heat on Sn2 is 0.78 eV, with chemical potentials, counted from the elements at 0 K, of −0.10 eV for Mn and 0.00 eV for Sn, in equilibrium with elemental Sn and solid Mn₃Sn₂ from the Materials Project. The higher the heat at saturation, the less dissolves. The host lies 63 meV per atom above its competing phases of other formulas, and is taken as level with them for the chemical potentials, which is a convention: setting them by the host and some of those phases could move a heat by many times that much.", "With the Mn on Sn2, relaxing moves the nearest atoms: 8 Sn by between 0.85 Å inwards and 0.29 Å outwards; 4 Sr by between 0.12 Å inwards and 0.28 Å outwards. The Mn ends 0.40 Å off the site, and as nearest neighbours has 8 Sn at 2.92 to 3.86 Å and 4 Sr at 3.58 to 3.78 Å. By the cell's stress and the host's bulk modulus, each atom of Mn would shrink the crystal by 1.9 Å³, or 6% of a mean atom's volume. One Sn lies 7.7 Å away, about as far as the supercell reaches, yet its bond to one Sn, which is 4.9 Å from the defect, goes from 3.16 to 3.32 Å. So the distortion may be that of the defect and its copies together, and a lone one's may differ. The Mn has a moment of 4.29 μB. A real solute's may fluctuate or be screened, which this calculation can't show, and its size and heat depend on it. The cell has a net moment of 4.19 μB, along the solute's.", "On Sn1 the Mn would change the volume by −9.4 Å³, has a moment of 4.32 μB, and has 6 Sn at 2.88 to 3.34 Å and 3 Sr at 3.58 Å. On Sr2 it would change the volume by −16.5 Å³, ends 1.08 Å off the site, has a moment of 4.27 μB, and has 5 Sn at 2.84 to 3.17 Å. On Sr1 it would change the volume by −13.1 Å³, ends 0.86 Å off the site, has a moment of 4.34 μB, and has 5 Sn at 2.84 to 3.19 Å.", "No site between the atoms was calculated. Each cell was relaxed again after the Mn had been pushed 0.3 Å off its place, so that no symmetry could hold it. That gained no more than 0.02 eV. A lower form may still have been missed. Zero-point motion and the entropy of vibrations are left out."]}, "run_times": {"this_property": ["Choice of a supercell: 3 s on 16 vCPUs (AMD EPYC).", "r²SCAN single point (16 atoms, 324 k-points): 1.9 min on 4 vCPUs (Intel Xeon 6975P-C).", "r²SCAN single point, 14 runs: from 20 s (16 atoms, 324 k-points) to 12 min (48 atoms, 108 k-points, spin-polarised) on 16 vCPUs, summing to 65 min.", "r²SCAN relaxation in a fixed cell, 16 runs (48 atoms, 18 k-points): from 61 s (4 steps) to 5.5 min (spin-polarised, 7 steps) on 16 vCPUs, summing to 56 min.", "Together these used 33 vCPU-hours.", "Its runs, timed or not, include those on the perfect crystal, but not any shared ones behind its elements' energies and its competing phases."]}}